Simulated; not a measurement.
{"formula": "Co3F8·2H2O", "space_group": "P-1", "property": "band gap", "method": {"name": "HSE06, without phonons or spin–orbit coupling", "program": "dft", "known_error": "In our tests on 44 magnetic insulators of 3d metals, HSE06 missed the measured gap, mostly an edge of absorption, by 0.7 eV on average, and was usually too wide."}, "notes": ["The least direct gap is taken within one spin.", "Coordinates of k are in the reciprocal axes of the conventional cell.", "The remaining notes are on the crystal's structure and ground state.", "r²SCAN+U can choose the wrong magnetic order, or give one to a crystal that really has none.", "With a U, an order of the d orbitals can distort a crystal far more than it really does."], "caution": "The crystal's structure or ground state is in some doubt; see the notes after the results.", "structure": {"cell": {"a": 5.195, "b": 5.307, "c": 7.228, "alpha": 70.51, "beta": 71, "gamma": 89.66}, "sites": [["Co", "1a", 0, 0, 0], ["Co", "1e", 0.5, 0.5, 0], ["Co", "1f", 0.5, 0, 0.5], ["O", "2i", 0.2583, 0.7563, 0.4453], ["H", "2i", 0.108, 0.8194, 0.3948], ["H", "2i", 0.3275, 0.6168, 0.3896], ["F", "2i", 0.1533, 0.0775, 0.701], ["F", "2i", 0.1699, 0.674, 0.0558], ["F", "2i", 0.3054, 0.1955, 0.9912], ["F", "2i", 0.4212, 0.3394, 0.2862]], "relaxed_in": "r²SCAN+U (U = 2.3 eV on Co)", "starting_structure": "a calculated one from the Open Quantum Materials Database"}, "values": {"band_gap_eV": 1.87, "gap_type": "between opposite spins", "valence_top_at": "zone-boundary point k = (0, 0, 0.5)", "conduction_bottom_at": "zone-boundary point k = (0, 0.5, 0)", "least_direct_gap_eV": 1.91, "least_direct_gap_at": "zone-boundary point k = (0, 0.5, 0.5)", "sizes_of_the_largest_moments_within_atomic_spheres_μB": {"Co": 3.2, "F": 0.11}}, "ground_state": {"method": "r²SCAN+U", "program": "dft", "energy_above_hull_meV_per_atom": 26, "band_gap_eV": 0.94, "magnetic_order": "ferrimagnetic", "kind_of_order_is_decided_in_this_method": false}, "notes_on_the_results": {"notes": ["The valence top is in the minority spin, and the conduction bottom in the other.", "The remaining notes are on the crystal's structure and ground state.", "The crystal's relaxation began in space group C2/m with 17 atoms in the primitive cell, and didn't keep that symmetry.", "The magnetic order is undecided, since the lowest states are too close to rank with confidence."]}, "run_times": {"this_property": ["HSE06 single point with band energies (17 atoms, 48 k-points, bands at 7 k-points, spin-polarised): 1.9 min on 16 vCPUs (Intel Xeon)."]}}